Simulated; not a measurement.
{"formula": "Li5VO(PO4)2", "space_group": "Ibam", "property": "electric field gradients and quadrupole couplings", "method": {"name": "r²SCAN+U (U = 1 eV on V)", "program": "dft", "known_error": "In our tests on 74 crystals, none a known magnet or with a U, 83 quadrupole couplings lay typically 10% from the measured ones, but small ones can be far off, and in four salts with nearly degenerate d orbitals Fe's Mössbauer splittings were mostly 1.6 to 3 times too large."}, "notes": ["The gradients are for atoms at rest. Vzz is the tensor's principal value of largest size. A coupling is the size of eQVzz/h, for the isotope's tabulated quadrupole moment Q (Stone, IAEA, INDC(NDS)-0833, 2021). A site's number counts its element's sites in the structure's order.", "The gradients are those of the magnetic state, whose order, uneven filling of the orbitals or slight distortion can give a site a gradient or an asymmetry that the structure's symmetry forbids. Where it makes a site's atoms differ, the largest is given. An NQR line leaves out the hyperfine field of that order, which would split it.", "The remaining notes are on the crystal's structure and ground state.", "In our tests on oxides, the gap in r²SCAN with a U missed measured ones by 0.5 eV on average, and was about as often too wide as too narrow.", "r²SCAN+U can choose the wrong magnetic order, or give one to a crystal that really has none.", "With a U, an order of the d orbitals can distort a crystal far more than it really does."], "caution": "Some of these results are doubtful; see the notes after them.", "structure": {"cell": {"a": 9.172, "b": 9.192, "c": 7.879}, "sites": [["Li", "4a", 0, 0, 0.25], ["Li", "8f", 0.2752, 0, 0.25], ["Li", "8g", 0, 0.2758, 0.25], ["V", "4d", 0.5, 0, 0], ["P", "8j", 0.2086, 0.2083, 0], ["O", "4b", 0.5, 0, 0.25], ["O", "8j", 0.1237, 0.6807, 0], ["O", "8j", 0.1855, 0.375, 0], ["O", "16k", 0.141, 0.1411, 0.1599]], "relaxed_in": "r²SCAN+U (U = 1 eV on V)", "starting_structure": "a calculated one from the Materials Project"}, "values": {"sites": {"Li1": {"Vzz_1e21_V_per_m2": 0.095, "asymmetry": 0.03, "isotope": "7Li", "quadrupole_coupling_size_MHz": 0.092, "highest_NQR_line_MHz": 0.046}, "Li2": {"Vzz_1e21_V_per_m2": 0.134, "asymmetry": 0.56, "isotope": "7Li", "quadrupole_coupling_size_MHz": 0.129, "highest_NQR_line_MHz": 0.068}, "Li3": {"Vzz_1e21_V_per_m2": 0.139, "asymmetry": 0.6, "isotope": "7Li", "quadrupole_coupling_size_MHz": 0.135, "highest_NQR_line_MHz": 0.071}, "V": {"Vzz_1e21_V_per_m2": -7.01, "asymmetry": 0.68, "Vzz_axis": "towards a neighbouring O", "isotope": "51V", "quadrupole_coupling_size_MHz": 8.82, "highest_NQR_line_MHz": 1.8}, "P": {"Vzz_1e21_V_per_m2": 1.05, "asymmetry": 0.89}, "O1": {"Vzz_1e21_V_per_m2": 2.84, "asymmetry": 0.09, "isotope": "17O", "quadrupole_coupling_size_MHz": 1.76, "highest_NQR_line_MHz": 0.526}, "O2": {"Vzz_1e21_V_per_m2": 9.27, "asymmetry": 0.06, "isotope": "17O", "quadrupole_coupling_size_MHz": 5.74, "highest_NQR_line_MHz": 1.72}, "O3": {"Vzz_1e21_V_per_m2": 9.28, "asymmetry": 0.18, "isotope": "17O", "quadrupole_coupling_size_MHz": 5.74, "highest_NQR_line_MHz": 1.71}, "O4": {"Vzz_1e21_V_per_m2": 8.61, "asymmetry": 0.23, "isotope": "17O", "quadrupole_coupling_size_MHz": 5.33, "highest_NQR_line_MHz": 1.58}}}, "ground_state": {"method": "r²SCAN+U", "program": "dft", "energy_above_hull_meV_per_atom": 50, "magnetic_order": "ferromagnetic", "kind_of_order_is_decided_in_this_method": false}, "notes_on_the_results": {"notes": ["By Löwdin's projections, V's d orbitals hold 3.31 electrons, and dxy + dx²−y² − (dxz + dyz)/2 − dz² is −0.61, with z along the axis of Vzz. These counts move charge from anions to cations, so they compare only between sites with like neighbours, and to about 0.03 electron. A positive imbalance makes Vzz more positive, but uneven p orbitals, which aren't counted, often outweigh it.", "Where the asymmetry is near 1, Vzz's sign and axis say little.", "The remaining notes are on the crystal's structure and ground state.", "The crystal's structure is within 0.1 Å of space group I4/mcm.", "The crystal's relaxation began in space group I4/mcm with 34 atoms in the primitive cell, and didn't keep that symmetry.", "The magnetic order is undecided, since the lowest states are too close to rank with confidence.", "The electrons with a U may settle in several states, and this is the lowest that a search found in this cell."]}, "run_times": {"this_property": ["r²SCAN+U single point with electric field gradients (34 atoms, 108 k-points, spin-polarised): 21 s on 16 vCPUs (AMD EPYC).", "r²SCAN+U single point (34 atoms, 108 k-points, spin-polarised): 34 s on 16 vCPUs (AMD EPYC).", "Together these used 15 vCPU-minutes."]}}